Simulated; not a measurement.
{"formula": "Nb4CP2", "space_group": "P-62m", "property": "relaxed structure and formation energy", "method": {"name": "r²SCAN", "program": "dft", "known_error": "On compounds other than oxides and halides in our tests, it missed measured formation enthalpies by 0.06 eV per atom and volumes by 1.6% on average. Its competing phases and elements may have used any of our builds. Put on one zero, their energies agreed within 0.13 meV per atom in nine of ten, but about one magnetic run in fifty ended in another state."}, "notes": ["A learned potential took the relaxation's first steps, and DFT finished it. No distortion of lower symmetry was looked for, except any that an order of spins or orbitals brings, so the crystal may be unstable against one.", "The hull is built from a list of measured and predicted phases of these elements, in the same method. Most of those were relaxed by a learned potential and then loosely by DFT, which in a few left the potential's cell as it was.", "In our tests the cohesive energies of 22 transition metals missed by 0.4 eV per atom on average, and a compound carries its elements' errors in proportion.", "The states at the Fermi level are averaged over about 0.1 eV.", "A label such as Nb1 counts that element's sites, in the structure's order.", "The formation energy is relative to bcc Nb, graphite and black P (measured enthalpies usually start from red P or else from white P, which lies higher).", "Our list of phases has no other structure of this formula, so none was compared."], "structure": {"cell": {"a": 10.241, "c": 3.363}, "sites": [["Nb", "3f", 0.1839, 0, 0], ["Nb", "3f", 0.4673, 0, 0], ["Nb", "6k", 0.2077, 0.7553, 0.5], ["C", "3g", 0.3288, 0, 0.5], ["P", "1b", 0, 0, 0.5], ["P", "2c", "1/3", "2/3", 0], ["P", "3f", 0.7182, 0, 0]], "relaxed_in": "r²SCAN", "before_relaxation": {"source": "a guess, made by putting other elements into another crystal's structure, and relaxing or resizing it with learned potentials", "space_group": "P-62m", "cell": {"a": 10.292, "c": 3.335}, "sites": [["Nb", "3f", 0.1855, 0, 0], ["Nb", "3f", 0.4691, 0, 0], ["Nb", "6k", 0.2093, 0.7571, 0.5], ["C", "3g", 0.3284, 0, 0.5], ["P", "1b", 0, 0, 0.5], ["P", "2c", "1/3", "2/3", 0], ["P", "3f", 0.7178, 0, 0]]}}, "values": {"formation_energy_eV_per_atom": -0.924, "energy_above_hull_meV_per_atom": 3, "cohesive_energy_eV_per_atom": 6.65, "band_gap_eV": 0.0, "states_at_fermi_level_per_eV_per_atom": 0.51, "unenhanced_sommerfeld_coefficient_mJ_per_K2_per_mol_of_atoms": 1.21, "density_g_per_cm3": 7.27, "volume_Å3_per_atom": 14.54, "magnetic_order": "none", "dimensions_of_bonding": 3, "is_polar": false, "nearest_neighbours_Å": {"Nb–C": 2.17, "Nb–P": 2.52}, "neighbours": {"Nb1": "2 C at 2.24 Å (97° apart), 4 P (2 at 2.52 and 2 at 2.54 Å) and 9 Nb at 2.90 to 3.36 Å [NbC₂P₄ octahedron, angles 83 to 97°]", "Nb2": "2 C at 2.20 Å (100° apart), 3 P (1 at 2.57 and 2 at 2.98 Å) and 11 Nb at 2.90 to 3.36 Å", "Nb3": "1 C at 2.17 Å, 4 P (2 at 2.54 and 2 at 2.59 Å) and 10 Nb at 3.08 to 3.36 Å", "C": "6 Nb (2 at 2.17, 2 at 2.20 and 2 at 2.24 Å)", "P1": "6 Nb at 2.52 Å", "P2": "9 Nb (6 at 2.54 and 3 at 2.98 Å)", "P3": "7 Nb (2 at 2.54, 1 at 2.57 and 4 at 2.59 Å)"}, "lowest_mixture_of_other_formulas": [{"formula": "Nb7P4", "space_group": "C2/m", "share_of_atoms": 0.462, "formation_energy_eV_per_atom": -0.972, "structure_is_from": "the Materials Project"}, {"formula": "Nb3CP2", "space_group": "P6_3/mmc", "share_of_atoms": 0.353, "formation_energy_eV_per_atom": -0.986, "structure_is_from": "our own calculations"}, {"formula": "Nb6C5", "space_group": "C2/m", "share_of_atoms": 0.185, "formation_energy_eV_per_atom": -0.699, "structure_is_from": "the Materials Project"}], "energy_above_that_mixture_meV_per_atom": 3}, "notes_on_the_results": {"notes": ["Through its 2 C and 4 P, Nb1 shares faces with 2 Nb, edges with 7 Nb, and corners with 12 Nb (Nb–C/P–Nb 131 to 179°). Through its 2 C and 3 P, Nb2 shares edges with 9 Nb, and corners with 14 Nb (Nb–C/P–Nb 100 to 179°). Through its 1 C and 4 P, Nb3 shares edges with 11 Nb, and corners with 11 Nb (Nb–C/P–Nb 131 to 179°).", "The relaxed crystal is itself among the listed phases, one built by analogy with a form of V₄CP₂.", "No lower state came from starting with parallel spins."]}, "run_times": {"relaxation_and_ground_state": ["The learned potential PET-MAD, first guess at the structure, which DFT may not use (21 atoms): 9 s on 4 vCPUs (Intel Xeon).", "r²SCAN single point, 2 runs (21 atoms): 21 s (176 k-points, light settings) and 35 s (63 k-points, spin-polarised) on 4 vCPUs (Intel Xeon).", "r²SCAN single point, 3 runs (21 atoms): from 11 s to 18 s (both of those: 176 k-points, spin-polarised, light settings) on 16 vCPUs (AMD EPYC), summing to 41 s.", "r²SCAN relaxation (21 atoms, 176 k-points, 5 steps): 15 s on 16 vCPUs (Intel Xeon).", "r²SCAN single point with band energies (21 atoms, 192 k-points, bands at 108 k-points): 27 s on 16 vCPUs (AMD EPYC).", "Together these used 26 vCPU-minutes."]}}